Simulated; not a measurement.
{"formula": "Pb5S2I6", "space_group": "C2/m", "property": "relaxed structure and ground state", "method": {"name": "vdW-DF-cx", "program": "VASP 6.6.1", "in_general": "The crystal is relaxed with density functional theory in VASP, a plane-wave PAW code, using vdW-DF-cx, a nonlocal van der Waals functional, with spin. DFT starts from a learned potential's guess (PET-MAD or PET-OMat) where that lies near the starting structure, and from the starting structure too where the guess goes far. A few collinear magnetic orders are tried wherever a moment survives, and the relaxation keeps the starting symmetry unless such an order lowers it. All this is at 0 K, for perfectly ordered crystals, without zero-point energy, spin–orbit coupling or a Hubbard U. VASP gives the energies, forces and stresses, and our own optimiser moves the atoms and the cell, with the stress corrected for the finite cutoff.", "caveats": ["Spin–orbit coupling, which is left out, may narrow this gap. In our tests on 186 insulators with lead, pooled over methods from PBE and r²SCAN to hybrids and G₀W₀, it took 0.3 eV off the gap in the median, and up to 1.4."]}, "structure": {"cell": {"a": 14.261, "b": 4.418, "c": 14.55, "beta": 97.93}, "sites": [["Pb", "2a", 0, 0, 0], ["Pb", "4i", 0.1249, 0, 0.4637], ["Pb", "4i", 0.2152, 0, 0.7628], ["S", "4i", 0.281, 0, 0.5957], ["I", "4i", 0.1176, 0, 0.2048], ["I", "4i", 0.3608, 0, 0.0641], ["I", "4i", 0.4274, 0, 0.3556]], "relaxed_in": "vdW-DF-cx", "starting_structure": "a measured one from the Crystallography Open Database", "before_relaxation": {"space_group": "C2/m", "cell": {"a": 14.338, "b": 4.437, "c": 14.552, "beta": 98.04}, "sites": [["Pb", "2a", 0, 0, 0], ["Pb", "4i", 0.1266, 0, 0.4633], ["Pb", "4i", 0.2164, 0, 0.7606], ["S", "4i", 0.2803, 0, 0.5943], ["I", "4i", 0.1185, 0, 0.2043], ["I", "4i", 0.3637, 0, 0.064], ["I", "4i", 0.4266, 0, 0.3565]]}}, "values": {"volume_Å3_per_atom": 34.92, "density_g_per_cm3": 6.81, "formation_energy_eV_per_atom": -0.595, "band_gap_eV": 1.71, "least_direct_gap_eV": 1.71, "magnetic_order": "none"}, "measured": ["Measured at an unlisted temperature: a = 14.338 Å, b = 4.437 Å, c = 14.552 Å and β = 98.04° (Zeitschrift für Naturforschung B 25, 223, 1970; COD 7222854). The relaxed volume is 0.9% smaller. In the measured cell, the relaxed fractional coordinates put every atom within 0.05 Å of its measured place."], "notes_on_the_results": {"notes": ["Relaxed Pb₅S₂I₆: space group C2/m, 13 atoms in the primitive cell, 34.92 Å³ per atom, 6.81 g/cm³", "Neighbours: Pb1 has 6 I (4 at 3.19 and 2 at 3.21 Å) [PbI₆ octahedron]. Pb2 has 3 S (1 at 2.73 and 2 at 2.78 Å) and 5 I (2 at 3.59 and 3 at 3.75 Å). Pb3 has 1 S at 2.72 Å and 6 I (2 at 3.24, 2 at 3.32 and 2 at 3.63 Å). S has 4 Pb (1 at 2.72, 1 at 2.73 and 2 at 2.78 Å). I1 has 4 Pb (1 at 3.21, 2 at 3.24 and 1 at 3.75 Å). I2 has 4 Pb (2 at 3.19 and 2 at 3.63 Å, the nearest two 88° apart). I3 has 6 Pb (2 at 3.32, 2 at 3.59 and 2 at 3.75 Å). The shortest Pb–Pb distance is 3.85 Å.", "Formation energy: −0.595 eV per atom, from fcc Pb (space group Fm-3m), orthorhombic S₈ (space group Fddd) and solid I₂ (space group Cmce).", "Magnetism: no moments survive from a start with parallel spins.", "Band gap (vdW-DF-cx): 1.71 eV, direct, at the zone-boundary point k = (1, 0, 0). Spin–orbit coupling, which is left out, may narrow this gap. In our tests on 186 insulators with lead, pooled over methods from PBE and r²SCAN to hybrids and G₀W₀, it took 0.3 eV off the gap in the median, and up to 1.4. Here k is in the reciprocal axes of the conventional cell."]}, "run_times": {"this_calculation": ["VASP, vdW-DF-cx single point (13 atoms, 15 k-points, spin-polarised, light settings): 85 s on 16 vCPUs (AMD EPYC).", "The learned potential PET-OMat, finite-difference Hessian to precondition DFT's relaxation, 2 runs (13 atoms): 9 to 10 s each on 4 vCPUs (AMD EPYC).", "VASP, vdW-DF-cx relaxation, 2 runs (13 atoms): 5.9 min (48 k-points, 3 steps) and 13 min (15 k-points, 5 steps) on 16 vCPUs (AMD EPYC).", "VASP, vdW-DF-cx single point with band energies (13 atoms, 24 k-points, bands at 73 k-points): 4.4 min on 16 vCPUs (AMD EPYC).", "Together these used 6.5 vCPU-hours."]}}